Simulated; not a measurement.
{"material": "amorphous Nb₀.₉Dy₀.₁O₁.₇₅N₀.₄₄ on 4H-SiC", "family": "amorphous insulators on GaN and silicon carbide", "design": {"channel": "4H-SiC", "host": "Nb", "guest": "Dy", "share": 0.1, "nitrogen": 0.2}, "what": "one periodic stack of amorphous Nb₀.₉Dy₀.₁O₁.₇₅N₀.₄₄ and 4H-SiC(0001), with two interfaces", "formula": "Dy3Nb27C120H24N16O60Si120", "method": "Quenched from the melt with the learned potential PET-MAD, and partly relaxed in r²SCAN (our DFT code) with the channel's inner planes held. The barriers use this stack's line-up, HSE06 edges for the channel, and dielectric-dependent PBE0 edges for the vibrating glass. The channel is two mirrored halves, whose backs are capped with hydrogen and face each other across a gap.", "check_against_measurements": {"summary": "Barriers for holes were compared with 18 photoemission values from three groups, mostly of simple oxides on GaN. A change of insulator within one group's values was 0.63 eV off, against 1.03 eV for predicting no change, but among the metal oxides alone it was hardly better than predicting no change. Barriers for electrons failed the same check (1.6 eV off, no better than no change), and oxynitrides, the interface's own dipole and the other properties are unchecked.", "properties": {"barrier for holes": {"bar": "missed, with an error in a change of 0.63 eV, where 0.5 was allowed and predicting no change gives 1.03", "least_change_taken_as_resolved": "0.65 eV"}}, "failed": {"barrier for electrons": "an error in a change of 1.63 eV, against a bar of 0.50 and 1.60 for predicting no change"}}, "known_limit": "Against 12 measured cases on GaN and SiC, ten of this method's conduction edges were within about 0.8 eV, as often high as low. MgO's was about 3 eV too low, and that of an oxide of Al and Ti 1.5 eV too high. So a change in the barrier for electrons between insulators was no better than predicting none. Where our DFT code holds a lanthanide's 4f shell in the core, it uses pslibrary's PAW files with an added f projector. That projector was set by agreement with VASP, so a repeat in VASP isn't wholly independent.", "caveats": ["The learned potential treated Dy as Y. DFT has Dy with its 4f shell in the core, so the edges leave out any 4f levels.", "By our own rule, a cell is partly crystallised if its cations' strongest Bragg peak is over half a perfect crystal's. Glassy ones have 0.15 to 0.4 of it, and some lie between.", "The hybrid's gaps of these glasses can miss those of real films by about 2 eV either way. Silica's is 9.9 eV against a measured 8.9 (Afanas'ev and Stesmans, 2000), and MgO's barriers on GaN are 2.3 eV for holes and 0.1 for electrons, against a measured 1.2 and 2.8 (Supardan and colleagues, 2019)."], "quench_ps": 13.8, "partly_crystallised": false, "strongest_bragg_peak_of_the_cations": 0.292, "barriers_ev": {"electrons": -0.532, "holes": 1.179}, "r2scan_gap_at_one_k_point_ev": 1.932, "largest_force_left_ev_angstrom": 0.317, "structure_from_learned_potential": {"lattice_angstrom": [[9.228, 5.328, 0.0], [-9.228, 5.328, 0.0], [0.0, 0.0, 48.446]], "sites_fractional": [["Si", 0.0011, 0.4974, 0.5663], ["Si", 0.1644, 0.828, 0.5677], ["Si", 0.9962, 0.9959, 0.5662], ["Si", 0.1639, 0.3334, 0.5659], ["Si", 0.3376, 0.6706, 0.5641], ["Si", 0.3281, 0.1633, 0.5683], ["Si", 0.4987, 0.4997, 0.5648], ["Si", 0.6664, 0.8361, 0.5644], ["Si", 0.4976, 0.002, 0.5663], ["Si", 0.6637, 0.3371, 0.5675], ["Si", 0.8344, 0.6684, 0.5636], ["Si", 0.831, 0.167, 0.5652], ["C", 0.166, 0.6654, 0.553], ["C", 0.3289, 0.9978, 0.5539], ["C", 0.1634, 0.165, 0.5539], ["C", 0.3327, 0.4988, 0.5521], ["C", 0.5025, 0.8383, 0.5518], ["C", 0.4962, 0.3312, 0.5536], ["C", 0.6648, 0.667, 0.5523], ["C", 0.8333, 0.0014, 0.5524], ["C", 0.6654, 0.1706, 0.5536], ["C", 0.8331, 0.4992, 0.5534], ["C", 0.002, 0.8336, 0.5524], ["C", 0.9978, 0.3316, 0.5523], ["Si", 0.1663, 0.6668, 0.514], ["Si", 0.3319, 0.9993, 0.5146], ["Si", 0.1661, 0.1662, 0.5144], ["Si", 0.333, 0.4993, 0.5135], ["Si", 0.5005, 0.8346, 0.5134], ["Si", 0.4989, 0.3322, 0.5142], ["Si", 0.6659, 0.6666, 0.5134], ["Si", 0.8336, 0.0006, 0.5136], ["Si", 0.6663, 0.1678, 0.5142], ["Si", 0.8332, 0.4992, 0.514], ["Si", 0.0013, 0.8339, 0.5137], ["Si", 0.9997, 0.3331, 0.5137], ["C", 0.1667, 0.5, 0.5008], ["C", 0.3333, 0.8333, 0.5008], ["C", 0.1667, 1.0, 0.5008], ["C", 0.3333, 0.3333, 0.5008], ["C", 0.5, 0.6667, 0.5008], ["C", 0.5, 0.1667, 0.5008], ["C", 0.6667, 0.5, 0.5008], ["C", 0.8333, 0.8333, 0.5008], ["C", 0.6667, 1.0, 0.5008], ["C", 0.8333, 0.3333, 0.5008], ["C", 0.0, 0.6667, 0.5008], ["C", 0.0, 0.1667, 0.5008], ["Si", 0.1667, 0.5, 0.4617], ["Si", 0.3333, 0.8333, 0.4617], ["Si", 0.1667, 1.0, 0.4617], ["Si", 0.3333, 0.3333, 0.4617], ["Si", 0.5, 0.6667, 0.4617], ["Si", 0.5, 0.1667, 0.4617], ["Si", 0.6667, 0.5, 0.4617], ["Si", 0.8333, 0.8333, 0.4617], ["Si", 0.6667, 1.0, 0.4617], ["Si", 0.8333, 0.3333, 0.4617], ["Si", 0.0, 0.6667, 0.4617], ["Si", 0.0, 0.1667, 0.4617], ["C", 0.1667, 0.6667, 0.4487], ["C", 0.3333, 0.0, 0.4487], ["C", 0.1667, 0.1667, 0.4487], ["C", 0.3333, 0.5, 0.4487], ["C", 0.5, 0.8333, 0.4487], ["C", 0.5, 0.3333, 0.4487], ["C", 0.6667, 0.6667, 0.4487], ["C", 0.8333, 0.0, 0.4487], ["C", 0.6667, 0.1667, 0.4487], ["C", 0.8333, 0.5, 0.4487], ["C", 0.0, 0.8333, 0.4487], ["C", 0.0, 0.3333, 0.4487], ["Si", 0.1667, 0.6667, 0.4097], ["Si", 0.3333, 0.0, 0.4097], ["Si", 0.1667, 0.1667, 0.4097], ["Si", 0.3333, 0.5, 0.4097], ["Si", 0.5, 0.8333, 0.4097], ["Si", 0.5, 0.3333, 0.4097], ["Si", 0.6667, 0.6667, 0.4097], ["Si", 0.8333, 0.0, 0.4097], ["Si", 0.6667, 0.1667, 0.4097], ["Si", 0.8333, 0.5, 0.4097], ["Si", 0.0, 0.8333, 0.4097], ["Si", 0.0, 0.3333, 0.4097], ["C", 1.0, 0.5, 0.3969], ["C", 0.1667, 0.8333, 0.3969], ["C", 0.0, 0.0, 0.3969], ["C", 0.1667, 0.3333, 0.3969], ["C", 0.3333, 0.6667, 0.3969], ["C", 0.3333, 0.1667, 0.3969], ["C", 0.5, 0.5, 0.3969], ["C", 0.6667, 0.8333, 0.3969], ["C", 0.5, 1.0, 0.3969], ["C", 0.6667, 0.3333, 0.3969], ["C", 0.8333, 0.6667, 0.3969], ["C", 0.8333, 0.1667, 0.3969], ["Si", 1.0, 0.5, 0.3578], ["Si", 0.1667, 0.8333, 0.3578], ["Si", 0.0, 0.0, 0.3578], ["Si", 0.1667, 0.3333, 0.3578], ["Si", 0.3333, 0.6667, 0.3578], ["Si", 0.3333, 0.1667, 0.3578], ["Si", 0.5, 0.5, 0.3578], ["Si", 0.6667, 0.8333, 0.3578], ["Si", 0.5, 1.0, 0.3578], ["Si", 0.6667, 0.3333, 0.3578], ["Si", 0.8333, 0.6667, 0.3578], ["Si", 0.8333, 0.1667, 0.3578], ["C", 0.1667, 0.6667, 0.3448], ["C", 0.3333, 0.0, 0.3448], ["C", 0.1667, 0.1667, 0.3448], ["C", 0.3333, 0.5, 0.3448], ["C", 0.5, 0.8333, 0.3448], ["C", 0.5, 0.3333, 0.3448], ["C", 0.6667, 0.6667, 0.3448], ["C", 0.8333, 0.0, 0.3448], ["C", 0.6667, 0.1667, 0.3448], ["C", 0.8333, 0.5, 0.3448], ["C", 0.0, 0.8333, 0.3448], ["C", 0.0, 0.3333, 0.3448], ["H", 0.1667, 0.6667, 0.3227], ["H", 0.3333, 0.0, 0.3227], ["H", 0.1667, 0.1667, 0.3227], ["H", 0.3333, 0.5, 0.3227], ["H", 0.5, 0.8333, 0.3227], ["H", 0.5, 0.3333, 0.3227], ["H", 0.6667, 0.6667, 0.3227], ["H", 0.8333, 0.0, 0.3227], ["H", 0.6667, 0.1667, 0.3227], ["H", 0.8333, 0.5, 0.3227], ["H", 0.0, 0.8333, 0.3227], ["H", 0.0, 0.3333, 0.3227], ["Si", 0.0069, 0.5063, 0.9991], ["Si", 0.1694, 0.8354, 0.0022], ["Si", 0.0038, 0.0043, 0.0007], ["Si", 0.1683, 0.3356, 0.9995], ["Si", 0.3385, 0.6703, 0.0003], ["Si", 0.3309, 0.1685, 0.9983], ["Si", 0.5057, 0.5071, 0.9994], ["Si", 0.6681, 0.8377, 0.0012], ["Si", 0.5015, 0.006, 0.9999], ["Si", 0.6697, 0.3426, 0.9991], ["Si", 0.8393, 0.6737, 0.001], ["Si", 0.8299, 0.1696, 0.9978], ["C", 0.1712, 0.6685, 0.0136], ["C", 0.3353, 0.0053, 0.0127], ["C", 0.1687, 0.1703, 0.0131], ["C", 0.3369, 0.5027, 0.0127], ["C", 0.5013, 0.8385, 0.0133], ["C", 0.4997, 0.3361, 0.0115], ["C", 0.6708, 0.6713, 0.0135], ["C", 0.8358, 0.0057, 0.0121], ["C", 0.6679, 0.1733, 0.0123], ["C", 0.8386, 0.5049, 0.0126], ["C", 0.003, 0.8381, 0.014], ["C", 0.9992, 0.3351, 0.0115], ["Si", 0.1674, 0.6663, 0.0522], ["Si", 0.334, 0.0015, 0.0519], ["Si", 0.1674, 0.1676, 0.0519], ["Si", 0.334, 0.5002, 0.0517], ["Si", 0.4998, 0.8341, 0.0521], ["Si", 0.4995, 0.3335, 0.0513], ["Si", 0.6672, 0.6672, 0.0522], ["Si", 0.8339, 0.0016, 0.0516], ["Si", 0.6672, 0.1683, 0.0515], ["Si", 0.8344, 0.5004, 0.0517], ["Si", 0.0002, 0.8341, 0.0525], ["Si", 0.9993, 0.3334, 0.0512], ["C", 0.1667, 0.5, 0.0649], ["C", 0.3333, 0.8333, 0.0649], ["C", 0.1667, 1.0, 0.0649], ["C", 0.3333, 0.3333, 0.0649], ["C", 0.5, 0.6667, 0.0649], ["C", 0.5, 0.1667, 0.0649], ["C", 0.6667, 0.5, 0.0649], ["C", 0.8333, 0.8333, 0.0649], ["C", 0.6667, 1.0, 0.0649], ["C", 0.8333, 0.3333, 0.0649], ["C", 0.0, 0.6667, 0.0649], ["C", 0.0, 0.1667, 0.0649], ["Si", 0.1667, 0.5, 0.1039], ["Si", 0.3333, 0.8333, 0.1039], ["Si", 0.1667, 1.0, 0.1039], ["Si", 0.3333, 0.3333, 0.1039], ["Si", 0.5, 0.6667, 0.1039], ["Si", 0.5, 0.1667, 0.1039], ["Si", 0.6667, 0.5, 0.1039], ["Si", 0.8333, 0.8333, 0.1039], ["Si", 0.6667, 1.0, 0.1039], ["Si", 0.8333, 0.3333, 0.1039], ["Si", 0.0, 0.6667, 0.1039], ["Si", 0.0, 0.1667, 0.1039], ["C", 0.1667, 0.6667, 0.117], ["C", 0.3333, 0.0, 0.117], ["C", 0.1667, 0.1667, 0.117], ["C", 0.3333, 0.5, 0.117], ["C", 0.5, 0.8333, 0.117], ["C", 0.5, 0.3333, 0.117], ["C", 0.6667, 0.6667, 0.117], ["C", 0.8333, 0.0, 0.117], ["C", 0.6667, 0.1667, 0.117], ["C", 0.8333, 0.5, 0.117], ["C", 0.0, 0.8333, 0.117], ["C", 0.0, 0.3333, 0.117], ["Si", 0.1667, 0.6667, 0.1559], ["Si", 0.3333, 0.0, 0.1559], ["Si", 0.1667, 0.1667, 0.1559], ["Si", 0.3333, 0.5, 0.1559], ["Si", 0.5, 0.8333, 0.1559], ["Si", 0.5, 0.3333, 0.1559], ["Si", 0.6667, 0.6667, 0.1559], ["Si", 0.8333, 0.0, 0.1559], ["Si", 0.6667, 0.1667, 0.1559], ["Si", 0.8333, 0.5, 0.1559], ["Si", 0.0, 0.8333, 0.1559], ["Si", 0.0, 0.3333, 0.1559], ["C", 1.0, 0.5, 0.1688], ["C", 0.1667, 0.8333, 0.1688], ["C", 0.0, 0.0, 0.1688], ["C", 0.1667, 0.3333, 0.1688], ["C", 0.3333, 0.6667, 0.1688], ["C", 0.3333, 0.1667, 0.1688], ["C", 0.5, 0.5, 0.1688], ["C", 0.6667, 0.8333, 0.1688], ["C", 0.5, 1.0, 0.1688], ["C", 0.6667, 0.3333, 0.1688], ["C", 0.8333, 0.6667, 0.1688], ["C", 0.8333, 0.1667, 0.1688], ["Si", 1.0, 0.5, 0.2079], ["Si", 0.1667, 0.8333, 0.2079], ["Si", 0.0, 0.0, 0.2079], ["Si", 0.1667, 0.3333, 0.2079], ["Si", 0.3333, 0.6667, 0.2079], ["Si", 0.3333, 0.1667, 0.2079], ["Si", 0.5, 0.5, 0.2079], ["Si", 0.6667, 0.8333, 0.2079], ["Si", 0.5, 1.0, 0.2079], ["Si", 0.6667, 0.3333, 0.2079], ["Si", 0.8333, 0.6667, 0.2079], ["Si", 0.8333, 0.1667, 0.2079], ["C", 0.1667, 0.6667, 0.2209], ["C", 0.3333, 0.0, 0.2209], ["C", 0.1667, 0.1667, 0.2209], ["C", 0.3333, 0.5, 0.2209], ["C", 0.5, 0.8333, 0.2209], ["C", 0.5, 0.3333, 0.2209], ["C", 0.6667, 0.6667, 0.2209], ["C", 0.8333, 0.0, 0.2209], ["C", 0.6667, 0.1667, 0.2209], ["C", 0.8333, 0.5, 0.2209], ["C", 0.0, 0.8333, 0.2209], ["C", 0.0, 0.3333, 0.2209], ["H", 0.1667, 0.6667, 0.243], ["H", 0.3333, 0.0, 0.243], ["H", 0.1667, 0.1667, 0.243], ["H", 0.3333, 0.5, 0.243], ["H", 0.5, 0.8333, 0.243], ["H", 0.5, 0.3333, 0.243], ["H", 0.6667, 0.6667, 0.243], ["H", 0.8333, 0.0, 0.243], ["H", 0.6667, 0.1667, 0.243], ["H", 0.8333, 0.5, 0.243], ["H", 0.0, 0.8333, 0.243], ["H", 0.0, 0.3333, 0.243], ["N", 0.2343, 0.5851, 0.648], ["O", 0.8022, 0.4094, 0.8095], ["Nb", 0.3207, 0.5218, 0.6188], ["Nb", 0.7926, 0.7877, 0.6238], ["O", 0.5273, 0.2879, 0.658], ["Nb", 0.3968, 0.3823, 0.8892], ["O", 0.3075, 0.1554, 0.9643], ["O", 0.7887, 0.1128, 0.9067], ["N", 0.0952, 0.4282, 0.7058], ["O", 0.5413, 0.88, 0.9218], ["O", 0.2771, 0.6432, 0.7475], ["O", 0.182, 0.8112, 0.718], ["O", 0.9267, 0.892, 0.6493], ["N", 0.919, 0.1407, 0.7138], ["Nb", 0.1908, 0.9878, 0.7101], ["O", 0.8031, 0.162, 0.9639], ["O", 0.8299, 0.1657, 0.5997], ["N", 0.161, 0.3453, 0.6015], ["O", 0.6822, 0.8479, 0.5987], ["O", 0.6955, 0.2081, 0.8565], ["Nb", 0.4862, 0.6007, 0.8256], ["Nb", 0.1478, 0.0727, 0.9366], ["O", 0.6056, 0.1973, 0.915], ["Nb", 0.2572, 0.4313, 0.6796], ["Nb", 0.8061, 0.8768, 0.8025], ["O", 0.8083, 0.8816, 0.7626], ["N", 0.7488, 0.4946, 0.862], ["O", 0.1021, 0.0664, 0.7367], ["Nb", 0.7704, 0.5426, 0.8251], ["N", 0.2803, 0.3187, 0.7061], ["Nb", 0.0569, 0.7121, 0.938], ["N", 0.1368, 0.3316, 0.7668], ["O", 0.498, 0.5022, 0.5998], ["O", 0.227, 0.2418, 0.9084], ["O", 0.6519, 0.3581, 0.6015], ["Nb", 0.8919, 0.2822, 0.685], ["Nb", 0.5854, 0.711, 0.6852], ["O", 0.0504, 0.7437, 0.6559], ["O", 0.8817, 0.7546, 0.8144], ["O", 0.9929, 0.2121, 0.8612], ["Nb", 0.5803, 0.4312, 0.631], ["O", 0.5081, 0.0075, 0.6662], ["Nb", 0.5289, 0.7147, 0.9386], ["Nb", 0.118, 0.266, 0.7301], ["O", 0.4312, 0.4854, 0.6515], ["N", 0.9507, 0.4304, 0.6531], ["Nb", 0.1184, 0.6068, 0.727], ["O", 0.8313, 0.1501, 0.6533], ["Nb", 0.8855, 0.684, 0.6814], ["O", 0.8683, 0.5769, 0.9213], ["O", 0.0168, 0.0052, 0.9669], ["O", 0.5598, 0.4186, 0.9112], ["Nb", 0.525, 0.1588, 0.6862], ["Nb", 0.1649, 0.5027, 0.7814], ["Nb", 0.6462, 0.0778, 0.9357], ["O", 0.6544, 0.8363, 0.9678], ["Nb", 0.6972, 0.5301, 0.9408], ["N", 0.9552, 0.8572, 0.7035], ["Nb", 0.9815, 0.3064, 0.6257], ["O", 0.0675, 0.451, 0.814], ["O", 0.8507, 0.6761, 0.9671], ["O", 0.5103, 0.019, 0.9663], ["O", 0.5798, 0.5021, 0.8129], ["O", 0.152, 0.8114, 0.6021], ["O", 0.6756, 0.3747, 0.9654], ["N", 0.718, 0.2562, 0.6984], ["N", 0.629, 0.7933, 0.8219], ["O", 0.3479, 0.6638, 0.9661], ["O", 0.6741, 0.6891, 0.9241], ["Dy", 0.6282, 0.9898, 0.63], ["O", 0.4116, 0.5234, 0.8619], ["O", 0.3961, 0.6314, 0.695], ["O", 0.6812, 0.8684, 0.7089], ["O", 0.6351, 0.7953, 0.6492], ["O", 0.9815, 0.0314, 0.9149], ["O", 0.1636, 0.8244, 0.9691], ["O", 0.3989, 0.1017, 0.7178], ["O", 0.1112, 0.2926, 0.6553], ["O", 0.3549, 0.5882, 0.7998], ["O", 0.5033, 0.0083, 0.5993], ["O", 0.9303, 0.574, 0.7028], ["O", 0.3152, 0.1548, 0.6018], ["Nb", 0.0867, 0.6142, 0.6332], ["Nb", 0.8724, 0.9505, 0.7254], ["N", 0.3611, 0.6811, 0.5986], ["O", 0.0335, 0.5283, 0.9648], ["O", 0.3679, 0.5446, 0.9206], ["N", 0.0029, 0.4836, 0.6017], ["Nb", 0.9801, 0.1907, 0.8982], ["Dy", 0.1569, 0.9876, 0.6294], ["Dy", 0.8781, 0.2564, 0.8281], ["O", 0.1386, 0.9094, 0.9218], ["O", 0.0146, 0.5324, 0.7588], ["O", 0.1749, 0.6675, 0.9211], ["N", 0.167, 0.3445, 0.9643], ["Nb", 0.6305, 0.3037, 0.8778], ["O", 0.8319, 0.6805, 0.597], ["O", 0.9812, 0.9729, 0.6001], ["O", 0.2301, 0.0369, 0.6738], ["Nb", 0.1837, 0.4881, 0.9412], ["O", 0.679, 0.6138, 0.6961], ["O", 0.5337, 0.5331, 0.9657], ["N", 0.7373, 0.5959, 0.6451], ["N", 0.441, 0.2681, 0.8673], ["O", 0.0563, 0.3805, 0.912], ["O", 0.886, 0.0671, 0.8105]]}, "structure_after_r2scan": {"lattice_angstrom": [[9.228, 5.328, 0.0], [-9.228, 5.328, 0.0], [0.0, 0.0, 48.446]], "sites_fractional": [["Si", 0.998, 0.4959, 0.5656], ["Si", 0.1647, 0.8316, 0.5675], ["Si", 0.9999, 0.0004, 0.5652], ["Si", 0.1633, 0.3316, 0.5645], ["Si", 0.3327, 0.6697, 0.5663], ["Si", 0.3329, 0.1695, 0.5677], ["Si", 0.501, 0.4999, 0.5647], ["Si", 0.6692, 0.8326, 0.565], ["Si", 0.5013, 0.0008, 0.5672], ["Si", 0.6642, 0.3328, 0.5654], ["Si", 0.8348, 0.6665, 0.5633], ["Si", 0.8323, 0.166, 0.5653], ["C", 0.1648, 0.6664, 0.5532], ["C", 0.3322, 0.0004, 0.5549], ["C", 0.1677, 0.167, 0.5527], ["C", 0.3339, 0.5014, 0.553], ["C", 0.5013, 0.8338, 0.5533], ["C", 0.4986, 0.3326, 0.5528], ["C", 0.6666, 0.6658, 0.552], ["C", 0.8329, 0.0002, 0.5525], ["C", 0.6663, 0.1677, 0.5531], ["C", 0.8324, 0.4976, 0.5527], ["C", 0.0018, 0.834, 0.5525], ["C", 0.9976, 0.3315, 0.552], ["Si", 0.1664, 0.6669, 0.5141], ["Si", 0.3327, 1.0, 0.5148], ["Si", 0.1672, 0.1665, 0.5138], ["Si", 0.3336, 0.5004, 0.5138], ["Si", 0.5001, 0.8333, 0.5141], ["Si", 0.4992, 0.3326, 0.5138], ["Si", 0.6662, 0.6664, 0.5133], ["Si", 0.8332, 0.0002, 0.5137], ["Si", 0.6665, 0.1668, 0.514], ["Si", 0.8332, 0.499, 0.5136], ["Si", 0.0012, 0.8338, 0.5137], ["Si", 0.9993, 0.3328, 0.5134], ["C", 0.1667, 0.5, 0.5008], ["C", 0.3333, 0.8333, 0.5008], ["C", 0.1667, 1.0, 0.5008], ["C", 0.3333, 0.3333, 0.5008], ["C", 0.5, 0.6667, 0.5008], ["C", 0.5, 0.1667, 0.5008], ["C", 0.6667, 0.5, 0.5008], ["C", 0.8333, 0.8333, 0.5008], ["C", 0.6667, 1.0, 0.5008], ["C", 0.8333, 0.3333, 0.5008], ["C", 0.0, 0.6667, 0.5008], ["C", 0.0, 0.1667, 0.5008], ["Si", 0.1667, 0.5, 0.4617], ["Si", 0.3333, 0.8333, 0.4617], ["Si", 0.1667, 1.0, 0.4617], ["Si", 0.3333, 0.3333, 0.4617], ["Si", 0.5, 0.6667, 0.4617], ["Si", 0.5, 0.1667, 0.4617], ["Si", 0.6667, 0.5, 0.4617], ["Si", 0.8333, 0.8333, 0.4617], ["Si", 0.6667, 1.0, 0.4617], ["Si", 0.8333, 0.3333, 0.4617], ["Si", 0.0, 0.6667, 0.4617], ["Si", 0.0, 0.1667, 0.4617], ["C", 0.1667, 0.6667, 0.4487], ["C", 0.3333, 0.0, 0.4487], ["C", 0.1667, 0.1667, 0.4487], ["C", 0.3333, 0.5, 0.4487], ["C", 0.5, 0.8333, 0.4487], ["C", 0.5, 0.3333, 0.4487], ["C", 0.6667, 0.6667, 0.4487], ["C", 0.8333, 0.0, 0.4487], ["C", 0.6667, 0.1667, 0.4487], ["C", 0.8333, 0.5, 0.4487], ["C", 0.0, 0.8333, 0.4487], ["C", 0.0, 0.3333, 0.4487], ["Si", 0.1667, 0.6667, 0.4097], ["Si", 0.3333, 0.0, 0.4097], ["Si", 0.1667, 0.1667, 0.4097], ["Si", 0.3333, 0.5, 0.4097], ["Si", 0.5, 0.8333, 0.4097], ["Si", 0.5, 0.3333, 0.4097], ["Si", 0.6667, 0.6667, 0.4097], ["Si", 0.8333, 0.0, 0.4097], ["Si", 0.6667, 0.1667, 0.4097], ["Si", 0.8333, 0.5, 0.4097], ["Si", 0.0, 0.8333, 0.4097], ["Si", 0.0, 0.3333, 0.4097], ["C", 1.0, 0.5, 0.3969], ["C", 0.1667, 0.8333, 0.3969], ["C", 0.0, 0.0, 0.3969], ["C", 0.1667, 0.3333, 0.3969], ["C", 0.3333, 0.6667, 0.3969], ["C", 0.3333, 0.1667, 0.3969], ["C", 0.5, 0.5, 0.3969], ["C", 0.6667, 0.8333, 0.3969], ["C", 0.5, 1.0, 0.3969], ["C", 0.6667, 0.3333, 0.3969], ["C", 0.8333, 0.6667, 0.3969], ["C", 0.8333, 0.1667, 0.3969], ["Si", 1.0, 0.5, 0.3578], ["Si", 0.1667, 0.8333, 0.3578], ["Si", 0.0, 0.0, 0.3578], ["Si", 0.1667, 0.3333, 0.3578], ["Si", 0.3333, 0.6667, 0.3578], ["Si", 0.3333, 0.1667, 0.3578], ["Si", 0.5, 0.5, 0.3578], ["Si", 0.6667, 0.8333, 0.3578], ["Si", 0.5, 1.0, 0.3578], ["Si", 0.6667, 0.3333, 0.3578], ["Si", 0.8333, 0.6667, 0.3578], ["Si", 0.8333, 0.1667, 0.3578], ["C", 0.1667, 0.6667, 0.3448], ["C", 0.3333, 0.0, 0.3448], ["C", 0.1667, 0.1667, 0.3448], ["C", 0.3333, 0.5, 0.3448], ["C", 0.5, 0.8333, 0.3448], ["C", 0.5, 0.3333, 0.3448], ["C", 0.6667, 0.6667, 0.3448], ["C", 0.8333, 0.0, 0.3448], ["C", 0.6667, 0.1667, 0.3448], ["C", 0.8333, 0.5, 0.3448], ["C", 0.0, 0.8333, 0.3448], ["C", 0.0, 0.3333, 0.3448], ["H", 0.1667, 0.6667, 0.3227], ["H", 0.3333, 0.0, 0.3227], ["H", 0.1667, 0.1667, 0.3227], ["H", 0.3333, 0.5, 0.3227], ["H", 0.5, 0.8333, 0.3227], ["H", 0.5, 0.3333, 0.3227], ["H", 0.6667, 0.6667, 0.3227], ["H", 0.8333, 0.0, 0.3227], ["H", 0.6667, 0.1667, 0.3227], ["H", 0.8333, 0.5, 0.3227], ["H", 0.0, 0.8333, 0.3227], ["H", 0.0, 0.3333, 0.3227], ["Si", 0.0057, 0.5036, 0.999], ["Si", 0.1676, 0.833, 0.0021], ["Si", 0.9992, 0.0006, 0.0018], ["Si", 0.1665, 0.3337, 0.9992], ["Si", 0.3381, 0.6683, 0.0002], ["Si", 0.3263, 0.1637, 0.9983], ["Si", 0.5053, 0.5046, 0.9994], ["Si", 0.6672, 0.8345, 0.0018], ["Si", 0.499, 0.0013, 0.001], ["Si", 0.6678, 0.3375, 0.9995], ["Si", 0.8379, 0.6699, 0.0008], ["Si", 0.8278, 0.1657, 0.9981], ["C", 0.1703, 0.6667, 0.0134], ["C", 0.3332, 0.0023, 0.0129], ["C", 0.1662, 0.1684, 0.0131], ["C", 0.3361, 0.5004, 0.0125], ["C", 0.5002, 0.8352, 0.0136], ["C", 0.4976, 0.3326, 0.0112], ["C", 0.67, 0.6684, 0.0136], ["C", 0.8329, 0.0029, 0.0129], ["C", 0.6659, 0.1698, 0.0125], ["C", 0.837, 0.5015, 0.0125], ["C", 0.0013, 0.8348, 0.0141], ["C", 0.9977, 0.3326, 0.0113], ["Si", 0.1673, 0.6661, 0.0521], ["Si", 0.3334, 0.0009, 0.0519], ["Si", 0.167, 0.1674, 0.0519], ["Si", 0.3339, 0.4998, 0.0516], ["Si", 0.4994, 0.8333, 0.0523], ["Si", 0.4988, 0.3327, 0.0512], ["Si", 0.6672, 0.6667, 0.0522], ["Si", 0.8332, 0.001, 0.0519], ["Si", 0.6669, 0.1677, 0.0517], ["Si", 0.8342, 0.4999, 0.0517], ["Si", 0.9998, 0.8333, 0.0525], ["Si", 0.999, 0.3329, 0.0512], ["C", 0.1667, 0.5, 0.0649], ["C", 0.3333, 0.8333, 0.0649], ["C", 0.1667, 1.0, 0.0649], ["C", 0.3333, 0.3333, 0.0649], ["C", 0.5, 0.6667, 0.0649], ["C", 0.5, 0.1667, 0.0649], ["C", 0.6667, 0.5, 0.0649], ["C", 0.8333, 0.8333, 0.0649], ["C", 0.6667, 1.0, 0.0649], ["C", 0.8333, 0.3333, 0.0649], ["C", 0.0, 0.6667, 0.0649], ["C", 0.0, 0.1667, 0.0649], ["Si", 0.1667, 0.5, 0.1039], ["Si", 0.3333, 0.8333, 0.1039], ["Si", 0.1667, 1.0, 0.1039], ["Si", 0.3333, 0.3333, 0.1039], ["Si", 0.5, 0.6667, 0.1039], ["Si", 0.5, 0.1667, 0.1039], ["Si", 0.6667, 0.5, 0.1039], ["Si", 0.8333, 0.8333, 0.1039], ["Si", 0.6667, 1.0, 0.1039], ["Si", 0.8333, 0.3333, 0.1039], ["Si", 0.0, 0.6667, 0.1039], ["Si", 0.0, 0.1667, 0.1039], ["C", 0.1667, 0.6667, 0.117], ["C", 0.3333, 0.0, 0.117], ["C", 0.1667, 0.1667, 0.117], ["C", 0.3333, 0.5, 0.117], ["C", 0.5, 0.8333, 0.117], ["C", 0.5, 0.3333, 0.117], ["C", 0.6667, 0.6667, 0.117], ["C", 0.8333, 0.0, 0.117], ["C", 0.6667, 0.1667, 0.117], ["C", 0.8333, 0.5, 0.117], ["C", 0.0, 0.8333, 0.117], ["C", 0.0, 0.3333, 0.117], ["Si", 0.1667, 0.6667, 0.1559], ["Si", 0.3333, 0.0, 0.1559], ["Si", 0.1667, 0.1667, 0.1559], ["Si", 0.3333, 0.5, 0.1559], ["Si", 0.5, 0.8333, 0.1559], ["Si", 0.5, 0.3333, 0.1559], ["Si", 0.6667, 0.6667, 0.1559], ["Si", 0.8333, 0.0, 0.1559], ["Si", 0.6667, 0.1667, 0.1559], ["Si", 0.8333, 0.5, 0.1559], ["Si", 0.0, 0.8333, 0.1559], ["Si", 0.0, 0.3333, 0.1559], ["C", 1.0, 0.5, 0.1688], ["C", 0.1667, 0.8333, 0.1688], ["C", 0.0, 0.0, 0.1688], ["C", 0.1667, 0.3333, 0.1688], ["C", 0.3333, 0.6667, 0.1688], ["C", 0.3333, 0.1667, 0.1688], ["C", 0.5, 0.5, 0.1688], ["C", 0.6667, 0.8333, 0.1688], ["C", 0.5, 1.0, 0.1688], ["C", 0.6667, 0.3333, 0.1688], ["C", 0.8333, 0.6667, 0.1688], ["C", 0.8333, 0.1667, 0.1688], ["Si", 1.0, 0.5, 0.2079], ["Si", 0.1667, 0.8333, 0.2079], ["Si", 0.0, 0.0, 0.2079], ["Si", 0.1667, 0.3333, 0.2079], ["Si", 0.3333, 0.6667, 0.2079], ["Si", 0.3333, 0.1667, 0.2079], ["Si", 0.5, 0.5, 0.2079], ["Si", 0.6667, 0.8333, 0.2079], ["Si", 0.5, 1.0, 0.2079], ["Si", 0.6667, 0.3333, 0.2079], ["Si", 0.8333, 0.6667, 0.2079], ["Si", 0.8333, 0.1667, 0.2079], ["C", 0.1667, 0.6667, 0.2209], ["C", 0.3333, 0.0, 0.2209], ["C", 0.1667, 0.1667, 0.2209], ["C", 0.3333, 0.5, 0.2209], ["C", 0.5, 0.8333, 0.2209], ["C", 0.5, 0.3333, 0.2209], ["C", 0.6667, 0.6667, 0.2209], ["C", 0.8333, 0.0, 0.2209], ["C", 0.6667, 0.1667, 0.2209], ["C", 0.8333, 0.5, 0.2209], ["C", 0.0, 0.8333, 0.2209], ["C", 0.0, 0.3333, 0.2209], ["H", 0.1667, 0.6667, 0.243], ["H", 0.3333, 0.0, 0.243], ["H", 0.1667, 0.1667, 0.243], ["H", 0.3333, 0.5, 0.243], ["H", 0.5, 0.8333, 0.243], ["H", 0.5, 0.3333, 0.243], ["H", 0.6667, 0.6667, 0.243], ["H", 0.8333, 0.0, 0.243], ["H", 0.6667, 0.1667, 0.243], ["H", 0.8333, 0.5, 0.243], ["H", 0.0, 0.8333, 0.243], ["H", 0.0, 0.3333, 0.243], ["N", 0.1788, 0.4997, 0.6455], ["O", 0.7576, 0.3077, 0.8076], ["Nb", 0.3079, 0.4956, 0.6186], ["Nb", 0.7539, 0.7223, 0.6256], ["O", 0.4779, 0.2071, 0.6531], ["Nb", 0.3961, 0.3411, 0.8894], ["O", 0.2926, 0.1436, 0.9644], ["O", 0.7852, 0.1886, 0.9062], ["N", 0.0508, 0.325, 0.704], ["O", 0.571, 0.8806, 0.9209], ["O", 0.2339, 0.528, 0.7466], ["O", 0.1436, 0.7031, 0.7164], ["O", 0.9051, 0.849, 0.6448], ["N", 0.8725, 0.0348, 0.7116], ["Nb", 0.1421, 0.8742, 0.7062], ["O", 0.7994, 0.1544, 0.9642], ["O", 0.8345, 0.1675, 0.5995], ["N", 0.1575, 0.3388, 0.5997], ["O", 0.68, 0.8253, 0.5992], ["O", 0.6344, 0.1035, 0.8551], ["Nb", 0.4522, 0.5079, 0.8228], ["Nb", 0.1293, 0.0676, 0.9381], ["O", 0.5417, 0.1367, 0.9171], ["Nb", 0.2141, 0.3477, 0.679], ["Nb", 0.7755, 0.7823, 0.7991], ["O", 0.7793, 0.7914, 0.7591], ["N", 0.7391, 0.408, 0.8614], ["O", 0.0606, 0.9598, 0.731], ["Nb", 0.7394, 0.4474, 0.8241], ["N", 0.2352, 0.2204, 0.7011], ["Nb", 0.0511, 0.7073, 0.9385], ["N", 0.0883, 0.2137, 0.7634], ["O", 0.5007, 0.4982, 0.5996], ["O", 0.2226, 0.2197, 0.9092], ["O", 0.6479, 0.3366, 0.5997], ["Nb", 0.8367, 0.1995, 0.6836], ["Nb", 0.553, 0.584, 0.6784], ["O", 0.0046, 0.6435, 0.6536], ["O", 0.8442, 0.6566, 0.8122], ["O", 0.9543, 0.1701, 0.8623], ["Nb", 0.5304, 0.3529, 0.627], ["O", 0.4442, 0.9148, 0.6618], ["Nb", 0.5396, 0.7054, 0.9388], ["Nb", 0.0713, 0.1565, 0.7261], ["O", 0.3933, 0.4134, 0.6487], ["N", 0.8881, 0.3427, 0.6554], ["Nb", 0.0758, 0.5026, 0.7267], ["O", 0.8152, 0.0799, 0.652], ["Nb", 0.8463, 0.5633, 0.6798], ["O", 0.8668, 0.5603, 0.9217], ["O", 0.0006, 0.9973, 0.9682], ["O", 0.561, 0.3989, 0.9122], ["Nb", 0.4589, 0.0639, 0.682], ["Nb", 0.1181, 0.384, 0.7791], ["Nb", 0.6355, 0.0637, 0.9374], ["O", 0.6569, 0.8303, 0.9684], ["Nb", 0.696, 0.5137, 0.9405], ["N", 0.9117, 0.7422, 0.6992], ["Nb", 0.9743, 0.2806, 0.6285], ["O", 0.017, 0.3343, 0.8111], ["O", 0.849, 0.6672, 0.9669], ["O", 0.5036, 0.004, 0.9672], ["O", 0.5428, 0.3997, 0.8154], ["O", 0.1554, 0.8171, 0.6022], ["O", 0.6736, 0.3607, 0.9654], ["N", 0.6501, 0.156, 0.6943], ["N", 0.5882, 0.6977, 0.8136], ["O", 0.3506, 0.6632, 0.966], ["O", 0.6798, 0.6773, 0.9234], ["Dy", 0.6056, 0.9352, 0.6307], ["O", 0.4033, 0.4734, 0.8611], ["O", 0.3722, 0.5296, 0.6935], ["O", 0.6476, 0.751, 0.702], ["O", 0.5869, 0.7189, 0.6471], ["O", 0.9564, 0.0557, 0.9202], ["O", 0.1625, 0.8232, 0.9688], ["O", 0.3448, 0.9959, 0.7151], ["O", 0.0955, 0.2077, 0.6492], ["O", 0.304, 0.4626, 0.7988], ["O", 0.5134, 0.0034, 0.6001], ["O", 0.8888, 0.4605, 0.7049], ["O", 0.339, 0.1864, 0.6022], ["Nb", 0.1233, 0.634, 0.624], ["Nb", 0.825, 0.8419, 0.7208], ["N", 0.3237, 0.6689, 0.6023], ["O", 0.0335, 0.5247, 0.9647], ["O", 0.3753, 0.5466, 0.9214], ["N", 0.9965, 0.4864, 0.6017], ["Nb", 0.9625, 0.203, 0.8989], ["Dy", 0.1386, 0.0265, 0.6311], ["Dy", 0.8228, 0.15, 0.8267], ["O", 0.0971, 0.8957, 0.9222], ["O", 0.9722, 0.426, 0.7586], ["O", 0.1778, 0.6749, 0.9215], ["N", 0.1669, 0.3458, 0.9637], ["Nb", 0.6115, 0.2219, 0.8784], ["O", 0.8339, 0.6676, 0.5968], ["O", 0.0025, 0.0009, 0.5982], ["O", 0.1923, 0.9449, 0.6707], ["Nb", 0.1905, 0.4929, 0.941], ["O", 0.6417, 0.4946, 0.6962], ["O", 0.5349, 0.5276, 0.9655], ["N", 0.685, 0.53, 0.6457], ["N", 0.4286, 0.2151, 0.8699], ["O", 0.0887, 0.3975, 0.908], ["O", 0.8497, 0.9663, 0.8113]]}, "definitions": "The barrier for holes is the channel's valence edge less the insulator's, and that for electrons is the insulator's conduction edge less the channel's. By our own rule, the glass's valence edge passes over one filled level for every 20 anions, which in oxides usually puts it 0.2 to 0.7 eV under the highest, and with nitrogen can put it further. Its conduction edge passes over up to as many empty levels that are spread over fewer than ten atoms.", "run_times": ["r²SCAN and HSE06 on the channel's crystal in our DFT code (8 atoms): 8 s on 16 vCPUs (Intel Xeon).", "melt, quench and vibrations of the glass with PET-MAD, 6 runs (102 atoms): 1,479 to 1,631 s each on 4 vCPUs (AMD EPYC).", "r²SCAN relaxation of the glass in our DFT code, 6 runs (102 atoms): 227 to 1,073 s each on 16 vCPUs (AMD EPYC, Intel Xeon).", "levels of the glass in our DFT code, once with HSE06 and twice with dielectric-dependent PBE0, 6 runs (102 atoms): 293 to 530 s each on 16 vCPUs (AMD EPYC, Intel Xeon).", "melt and quench of the insulator on the channel with PET-MAD, 10 runs (274 atoms): 668 to 3,452 s each on 16 vCPUs (AMD EPYC, Intel Xeon).", "r²SCAN relaxation of the stack in our DFT code, 10 runs (370 atoms): 207 to 444 s each on 16 vCPUs (AMD EPYC, Intel Xeon)."]}